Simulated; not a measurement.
{"material": "amorphous Hf₀.₉Mg₀.₁O₁.₉ on Ge", "family": "amorphous insulators on silicon, germanium and other cubic channels", "design": {"channel": "Ge", "host": "Hf", "guest": "Mg", "share": 0.1, "nitrogen": 0}, "what": "one cell of amorphous Hf₀.₉Mg₀.₁O₁.₉", "formula": "Hf32Mg4O68", "method": "Quenched from the melt with the learned potential PET-MAD, which also gave the vibrations, and relaxed with its cell in r²SCAN (our DFT code). The gap with vibrations is from one snapshot, so its difference from the gap at rest is noisy. A gap is at Γ. It passes over one filled level for every 20 anions, and up to as many empty ones that are spread over fewer than ten atoms. The optical permittivity is from r²SCAN in VASP.", "check_against_measurements": {"summary": "This method failed its check, against internal photoemission from one group on 12 channels and photoemission from seven groups on silicon. Between channels, a change in the insulator's conduction edge over the channel's valence edge was 0.68 eV off (root mean square), where 0.5 was allowed and predicting no change gives 0.70. A change of insulator was 0.69 eV off for electrons, against 0.64, and 0.87 for holes, against 0.92. Without silica, both were about twice as far off as predicting no change. Against internal photoemission, the conduction edges of insulators other than silica lay 0.5 eV too low on silicon, on average, and 0.5 eV too high on germanium. Barriers for holes were 0.7 eV too high on average, and Al₂O₃'s and HfO₂'s on silicon 0.9 to 2.3 eV too high. Nine of the alloy channels weren't compared, SiGe among them. The channel's gap, which the barrier for electrons subtracts, is unchecked, as are the density, the permittivity and the bonds.", "properties": {}}, "caveats": ["By our own rule, a cell is partly crystallised if its cations' strongest Bragg peak is over half a perfect crystal's. Glassy ones have 0.15 to 0.4 of it, and some lie between.", "The hybrid's gaps of these glasses can miss those of real films by about 2 eV either way. Silica's is 9.9 eV against a measured 8.9 (Afanas'ev and Stesmans, 2000)."], "quench_ps": 13.8, "partly_crystallised": false, "density_g_cm3": 8.739, "optical_permittivity_zz": 4.077, "gap_ev": {"r2scan": 4.594, "hse06": 5.696, "dielectric_dependent_pbe0": 6.414, "dielectric_dependent_pbe0_with_vibrations": 5.779}, "cations": {"Hf": {"anions_around": 6.438, "median_bond_angstrom": 2.111}, "Mg": {"anions_around": 5.25, "median_bond_angstrom": 2.068}}, "largest_force_left_ev_angstrom": 0.02, "structure_from_learned_potential": {"lattice_angstrom": [[10.951, 0.0, 0.0], [0.0, 10.951, 0.0], [0.0, 0.0, 10.951]], "sites_fractional": [["O", 0.2694, 0.6673, 0.3822], ["Hf", 0.5717, 0.3498, 0.4175], ["Hf", 0.2995, 0.9928, 0.1276], ["Hf", 0.0103, 0.3037, 0.4686], ["O", 0.6166, 0.5671, 0.7385], ["O", 0.5695, 0.2385, 0.2651], ["O", 0.9415, 0.3206, 0.6411], ["Hf", 0.5274, 0.7654, 0.1386], ["Hf", 0.5577, 0.1731, 0.6669], ["Mg", 0.7083, 0.2313, 0.9273], ["O", 0.6006, 0.1835, 0.4857], ["O", 0.878, 0.0528, 0.6753], ["Hf", 0.9921, 0.2559, 0.0335], ["Hf", 0.2357, 0.6436, 0.1927], ["O", 0.2938, 0.8669, 0.5959], ["O", 0.3785, 0.1568, 0.5925], ["O", 0.9275, 0.1308, 0.4481], ["O", 0.2197, 0.9097, 0.9693], ["Hf", 0.7619, 0.9423, 0.7677], ["O", 0.9652, 0.4678, 0.39], ["Hf", 0.2389, 0.045, 0.5544], ["Hf", 0.5219, 0.0697, 0.3256], ["O", 0.5223, 0.9541, 0.1786], ["O", 0.5468, 0.7391, 0.5141], ["O", 0.9212, 0.8998, 0.3846], ["Mg", 0.299, 0.8385, 0.401], ["O", 0.8952, 0.2788, 0.8632], ["Mg", 0.5081, 0.0082, 0.9107], ["O", 0.3252, 0.4635, 0.7053], ["Hf", 0.6684, 0.6875, 0.8674], ["O", 0.6031, 0.3913, 0.9555], ["O", 0.6433, 0.0851, 0.8198], ["Hf", 0.7949, 0.5052, 0.3252], ["O", 0.1194, 0.9846, 0.1546], ["O", 0.435, 0.961, 0.4467], ["O", 0.1452, 0.2133, 0.5845], ["O", 0.3348, 0.8213, 0.1961], ["Hf", 0.894, 0.7634, 0.2429], ["O", 0.8987, 0.9392, 0.1648], ["O", 0.2058, 0.4729, 0.2484], ["O", 0.3865, 0.3225, 0.1163], ["O", 0.6632, 0.5064, 0.4678], ["Hf", 0.9629, 0.718, 0.704], ["O", 0.6149, 0.8106, 0.7412], ["O", 0.0267, 0.0982, 0.9248], ["O", 0.97, 0.757, 0.0614], ["Hf", 0.0222, 0.0399, 0.3028], ["O", 0.0735, 0.6962, 0.5663], ["O", 0.6343, 0.4624, 0.2192], ["Hf", 0.7248, 0.9539, 0.0992], ["O", 0.1192, 0.2176, 0.3415], ["O", 0.1782, 0.6182, 0.0158], ["Hf", 0.7038, 0.6651, 0.5553], ["O", 0.062, 0.6885, 0.2744], ["O", 0.3736, 0.4577, 0.929], ["O", 0.3781, 0.0931, 0.9947], ["O", 0.5996, 0.6212, 0.026], ["O", 0.5005, 0.3588, 0.6012], ["O", 0.0319, 0.4279, 0.0459], ["Hf", 0.1135, 0.5891, 0.4311], ["O", 0.7165, 0.0402, 0.315], ["O", 0.8279, 0.9623, 0.9435], ["O", 0.6397, 0.9973, 0.602], ["O", 0.9364, 0.1692, 0.1917], ["O", 0.0534, 0.8342, 0.8196], ["Hf", 0.5047, 0.4228, 0.7841], ["Hf", 0.3092, 0.2581, 0.9519], ["Hf", 0.307, 0.3354, 0.5736], ["Hf", 0.7544, 0.2153, 0.2207], ["O", 0.5927, 0.8526, 0.9816], ["O", 0.1779, 0.2291, 0.0888], ["Hf", 0.2581, 0.2967, 0.2509], ["Mg", 0.7418, 0.4812, 0.0564], ["O", 0.3063, 0.706, 0.7997], ["Hf", 0.4879, 0.8779, 0.6123], ["O", 0.4182, 0.6105, 0.1647], ["Hf", 0.2325, 0.5561, 0.843], ["O", 0.1608, 0.4267, 0.5062], ["O", 0.1694, 0.9737, 0.4025], ["O", 0.0463, 0.5763, 0.8122], ["Hf", 0.8274, 0.4174, 0.7508], ["O", 0.4139, 0.9565, 0.771], ["O", 0.8077, 0.6765, 0.3963], ["Hf", 0.9836, 0.588, 0.9942], ["O", 0.8174, 0.5362, 0.9044], ["O", 0.8094, 0.319, 0.0799], ["O", 0.6759, 0.315, 0.7403], ["O", 0.3475, 0.1148, 0.2612], ["O", 0.4438, 0.2465, 0.8108], ["O", 0.8251, 0.7647, 0.8323], ["Hf", 0.812, 0.9972, 0.4956], ["O", 0.8217, 0.8278, 0.6032], ["O", 0.1636, 0.2834, 0.8396], ["O", 0.6755, 0.1233, 0.0712], ["Hf", 0.0329, 0.1781, 0.7514], ["Hf", 0.497, 0.4606, 0.0923], ["Hf", 0.2421, 0.8773, 0.7911], ["O", 0.777, 0.3233, 0.3689], ["O", 0.847, 0.5752, 0.6509], ["O", 0.8538, 0.5805, 0.1635], ["O", 0.3805, 0.3445, 0.3988], ["O", 0.1511, 0.0275, 0.7138], ["O", 0.6996, 0.7883, 0.1977], ["Hf", 0.0216, 0.9251, 0.9949]]}, "structure_after_r2scan": {"lattice_angstrom": [[10.682, 0.136, -0.09], [0.136, 11.166, -0.235], [-0.09, -0.235, 10.994]], "sites_fractional": [["O", 0.2758, 0.6739, 0.3848], ["Hf", 0.5857, 0.3419, 0.4409], ["Hf", 0.2985, 0.9936, 0.1196], ["Hf", 0.9997, 0.3128, 0.4636], ["O", 0.6159, 0.5512, 0.7495], ["O", 0.5669, 0.2385, 0.2888], ["O", 0.9359, 0.3232, 0.6387], ["Hf", 0.5246, 0.7666, 0.1319], ["Hf", 0.5647, 0.1643, 0.6711], ["Mg", 0.709, 0.2288, 0.9241], ["O", 0.6523, 0.182, 0.5069], ["O", 0.8738, 0.053, 0.6746], ["Hf", 0.9928, 0.2562, 0.0327], ["Hf", 0.2381, 0.6469, 0.1991], ["O", 0.292, 0.8715, 0.5864], ["O", 0.3882, 0.1468, 0.5825], ["O", 0.9258, 0.1389, 0.4477], ["O", 0.2212, 0.9104, 0.9629], ["Hf", 0.7676, 0.9318, 0.7647], ["O", 0.9676, 0.4786, 0.3892], ["Hf", 0.2351, 0.0478, 0.5533], ["Hf", 0.5163, 0.0666, 0.3181], ["O", 0.5113, 0.9574, 0.1666], ["O", 0.5404, 0.7319, 0.5071], ["O", 0.9082, 0.9117, 0.3868], ["Mg", 0.2983, 0.8437, 0.3922], ["O", 0.8987, 0.285, 0.8601], ["Mg", 0.509, 0.0093, 0.9094], ["O", 0.3227, 0.4575, 0.7097], ["Hf", 0.6676, 0.6853, 0.867], ["O", 0.6026, 0.3892, 0.9581], ["O", 0.6458, 0.0778, 0.8183], ["Hf", 0.7948, 0.5099, 0.3219], ["O", 0.1167, 0.9956, 0.1496], ["O", 0.4454, 0.9535, 0.4342], ["O", 0.1449, 0.2139, 0.5845], ["O", 0.3276, 0.8225, 0.1916], ["Hf", 0.892, 0.7679, 0.246], ["O", 0.8974, 0.9384, 0.1666], ["O", 0.2123, 0.4789, 0.2569], ["O", 0.392, 0.3253, 0.1221], ["O", 0.6647, 0.5058, 0.4662], ["Hf", 0.9643, 0.7105, 0.7058], ["O", 0.6217, 0.7949, 0.7269], ["O", 0.0212, 0.0977, 0.9226], ["O", 0.9792, 0.7594, 0.0672], ["Hf", 0.0126, 0.0446, 0.299], ["O", 0.0867, 0.6828, 0.5777], ["O", 0.6467, 0.4441, 0.2071], ["Hf", 0.7189, 0.9606, 0.1017], ["O", 0.1133, 0.2278, 0.3374], ["O", 0.1834, 0.6132, 0.0208], ["Hf", 0.7064, 0.6712, 0.5534], ["O", 0.0614, 0.6897, 0.2833], ["O", 0.3709, 0.4556, 0.9336], ["O", 0.3741, 0.0945, 0.9922], ["O", 0.5937, 0.6218, 0.0225], ["O", 0.5031, 0.3461, 0.6084], ["O", 0.0259, 0.4291, 0.0497], ["Hf", 0.1259, 0.5849, 0.4322], ["O", 0.7114, 0.0486, 0.2936], ["O", 0.8247, 0.9616, 0.945], ["O", 0.638, 0.9873, 0.6025], ["O", 0.9276, 0.1687, 0.1858], ["O", 0.0472, 0.841, 0.8143], ["Hf", 0.5046, 0.415, 0.7913], ["Hf", 0.3108, 0.2585, 0.9557], ["Hf", 0.3047, 0.3286, 0.5768], ["Hf", 0.7442, 0.2284, 0.2114], ["O", 0.5915, 0.8498, 0.9761], ["O", 0.1792, 0.235, 0.0916], ["Hf", 0.2598, 0.3012, 0.2559], ["Mg", 0.7444, 0.4782, 0.0521], ["O", 0.3028, 0.7071, 0.7986], ["Hf", 0.4875, 0.8734, 0.6047], ["O", 0.4265, 0.6147, 0.1769], ["Hf", 0.2344, 0.561, 0.8444], ["O", 0.1604, 0.4237, 0.5076], ["O", 0.1664, 0.9812, 0.3968], ["O", 0.046, 0.5758, 0.8186], ["Hf", 0.8214, 0.4196, 0.7524], ["O", 0.4162, 0.9467, 0.7701], ["O", 0.8005, 0.6806, 0.3934], ["Hf", 0.9842, 0.5885, 0.0008], ["O", 0.8163, 0.538, 0.9065], ["O", 0.8076, 0.3152, 0.0704], ["O", 0.6772, 0.3064, 0.7489], ["O", 0.3439, 0.1187, 0.2573], ["O", 0.443, 0.2413, 0.8119], ["O", 0.8271, 0.7596, 0.8408], ["Hf", 0.8039, 0.0216, 0.4973], ["O", 0.8314, 0.818, 0.6108], ["O", 0.1614, 0.2772, 0.8441], ["O", 0.6635, 0.1266, 0.0659], ["Hf", 0.029, 0.1797, 0.7505], ["Hf", 0.4941, 0.4634, 0.0936], ["Hf", 0.2395, 0.8775, 0.7835], ["O", 0.7948, 0.3279, 0.3673], ["O", 0.8415, 0.5733, 0.6536], ["O", 0.8508, 0.5869, 0.1631], ["O", 0.3834, 0.339, 0.4095], ["O", 0.1494, 0.0296, 0.7113], ["O", 0.6958, 0.7969, 0.1964], ["Hf", 0.0168, 0.9267, 0.9936]]}, "run_times": ["r²SCAN and HSE06 on the channel's crystal in our DFT code (8 atoms): 44 s on 16 vCPUs (Intel Xeon).", "melt, quench and vibrations of the glass with PET-MAD, 6 runs (104 atoms): 1,799 to 2,653 s each on 4 vCPUs (AMD EPYC).", "r²SCAN relaxation of the glass in our DFT code, 6 runs (104 atoms): 200 to 712 s each on 16 vCPUs (AMD EPYC).", "levels of the glass in our DFT code, once with HSE06 and twice with dielectric-dependent PBE0, 6 runs (104 atoms): 451 to 629 s each on 16 vCPUs (AMD EPYC).", "melt and quench of the insulator on the channel with PET-MAD, 10 runs (226 atoms): 525 to 1,452 s each on 16 vCPUs (AMD EPYC, Intel Xeon).", "r²SCAN relaxation of the stack in our DFT code, 10 runs (226 atoms): 323 to 952 s each on 16 vCPUs (Intel Xeon)."]}